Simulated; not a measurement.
{"formula": "ScZr4As5", "space_group": "Immm", "property": "optical response and colour of a metal", "method": {"name": "r²SCAN", "program": "dft", "known_error": "In our tests on 21 metals, its reflectance near 633 nm missed the measured one by 4 percentage points in the median, but by 19 to 28 in copper, TiN and AuAl₂, and in an earlier test by 38 in VN."}, "notes": ["The spectrum is that of independent particles, without local fields or spin–orbit coupling. The free electrons' damping isn't calculated, but taken as 0.1 eV. The transitions between bands are smeared by 0.1 eV, and their lifetimes, which would smooth peaks and dips, are left out.", "A reflectance is a flat surface's at normal incidence, and the colour is that of its mirror reflection in daylight. They and ε are means over polarisations. The film is free-standing and has that mean ε, and the sunlight is AM1.5G. The sphere is far smaller than the wavelength, and a value for a range is a mean over photon energy. The dip is the lowest clear local minimum from 390 to 750 nm, and its place is only rough.", "The lowest plasmon is taken as the first energy at which ε₁ rises through zero with an ε₂ under 2, or under 5 if that zero is sharp. The strongest peak of energy loss can lie far higher. Over 8 eV ε₁ often grazes zero, so the plasmon can be many eV wide, and another zero could have counted. Its energy hasn't been tested against measurement."], "values": {"unscreened_plasma_energy_of_free_electrons_eV": 4.84, "least_unscreened_plasma_energy_over_polarisations_eV": 4.12, "polarisation_of_plasmon_and_onset": "along b", "lowest_plasmon_eV": 18.28, "interband_onset_eV": null, "reflectance_percent": {"450 nm": 39, "550 nm": 37, "633 nm": 35, "650 nm": 35}, "permittivity_at_633_nm": {"ε1": 3.9, "ε2": 9.2}, "dip_in_reflectance": {"wavelength_nm": 640, "reflectance_percent": 35}, "interband_ε2": {"0.5 eV": 50, "0.75 eV": 17, "1 eV": 11, "1.25 eV": 8.5, "1.5 eV": 8.2, "2 eV": 9.1, "3 eV": 11, "5 eV": 11}, "colour_CIELAB": {"L*": 67, "a*": -1, "b*": -2, "C*": 2}, "sunlight_absorbed_by_an_opaque_piece_percent": 48, "daylight_through_a_10_nm_film_percent": 39, "width_of_hyperbolic_range_eV": 0.0, "absorption_of_a_small_sphere_in_water_um2_per_um3": {"400 to 700 nm": 15, "700 to 1350 nm": 12}, "mean_interband_ε2_from_800_to_2500_nm": 15}, "structure": {"cell": {"a": 3.865, "b": 5.45, "c": 19.308}, "sites": [["Sc", "2a", 0, 0, 0], ["Zr", "4i", 0, 0, 0.2013], ["Zr", "4i", 0, 0, 0.3987], ["As", "2d", 0.5, 0, 0.5], ["As", "4j", 0.5, 0, 0.0993], ["As", "4j", 0.5, 0, 0.3]], "relaxed_in": "r²SCAN", "starting_structure": "a calculated one from the Alexandria database"}, "ground_state": {"method": "r²SCAN", "program": "dft", "energy_above_hull_meV_per_atom": 42, "magnetic_order": "none"}, "notes_on_the_results": {"notes": ["The free electrons' plasma energy is 4.84 eV (4.7 along a, 5.6 along b and 4.1 along c). The plasmon is given for light polarised along b, where the crystal conducts best. That polarisation's ε₁ first rises through zero at 1.62 eV, but with an ε₂ of 8.9 that is too damped to count as a plasmon. The lowest zero that is sharp, or has little loss, is the plasmon at 18.28 eV.", "Up to 8 eV, the mean ε₂ of the transitions between bands has local peaks of 12 at 3.5 eV and 9.6 at 6.3 eV. For light polarised along b, the ε₂ of the transitions between bands is already over 1 at 0.3 eV, the lowest energy that is looked at, so no onset is given. A clear window, in which it stays under 1 just above the plasmon, is looked for only where the plasmon lies under 5 eV.", "Between 0.5 and 5 eV, a small sphere of it in water absorbs with its most prominent peak at 1.52 eV, where its cross-section for each volume is 18 μm² per μm³ and ε is −1.7 + 8.1i for the polarisation that absorbs most. By 5 eV that cross-section has risen further, to 43. The sphere's plasmon needs ε₁ near −3.5 and a small ε₂.", "From 4.99 eV to 5.08 eV, ε₁ is negative for one polarisation and positive for another, and that is the widest of several such stretches. But to count as hyperbolic it has to be larger in size than ε₂ in both, and no such range is 0.05 eV wide. Within that stretch it comes nearest at 5.04 eV, where ε is −0.20 + 11i along a, 0.02 + 12i along b and 0.22 + 11i along c."]}, "run_times": {"this_property": ["r²SCAN single point with independent-particle optics (10 atoms, 336 k-points, 84-point k-mesh for the optics, 154 bands, k·p interpolation between the k-points): 1.8 min on 4 vCPUs (AMD EPYC)."]}}